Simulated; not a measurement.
{"formula": "CrPd2Au6", "space_group": "C2/m", "property": "electric field gradients and quadrupole couplings", "method": {"name": "r²SCAN", "program": "our DFT code", "known_error": "These runs use our DFT code's usual PAW data, as the ground state did."}, "notes": ["The gradients are for atoms at rest. Vzz is the tensor's principal value of largest size. A coupling is the size of eQVzz/h, for the isotope's tabulated quadrupole moment Q (Stone, IAEA, INDC(NDS)-0833, 2021). A site's number counts its element's sites in the structure's order.", "Spin–orbit coupling is left out, which can move the gradients at and beside Au. In our tests it moved some heavy elements' by next to nothing, and Bi's in Bi₂Se₃ by over half.", "The gradients are those of the magnetic state, whose order, uneven filling of the orbitals or slight distortion can give a site a gradient or an asymmetry that the structure's symmetry forbids. Where it makes a site's atoms differ, the largest is given. An NQR line leaves out the hyperfine field of that order, which would split it.", "The remaining notes are on the crystal's structure and ground state.", "A non-collinear magnetic order, of which none was calculated, may be lower.", "r²SCAN can give a metal moments that are too large, or that the real one lacks, and can choose the wrong order."], "caution": "Some of these results are doubtful; see the notes after them.", "structure": {"cell": {"a": 9.018, "b": 4.068, "c": 8.579, "beta": 108.02}, "sites": [["Cr", "2a", 0, 0, 0], ["Pd", "4i", 0.3368, 0, 0.7815], ["Au", "4i", 0.002, 0, 0.674], ["Au", "4i", 0.332, 0, 0.1071], ["Au", "4i", 0.3328, 0, 0.4448]], "relaxed_in": "r²SCAN", "starting_structure": "a calculated one from the Alexandria database"}, "values": {"sites": {"Cr": {"Vzz_1e21_V_per_m2": 0.68, "asymmetry": 0.32, "isotope": "53Cr", "quadrupole_coupling_size_MHz": 2.46, "highest_NQR_line_MHz": 1.25}, "Pd": {"Vzz_1e21_V_per_m2": -2.28, "asymmetry": 0.09, "isotope": "105Pd", "quadrupole_coupling_size_MHz": 36.4, "highest_NQR_line_MHz": 10.9}, "Au1": {"Vzz_1e21_V_per_m2": 6.25, "asymmetry": 0.01, "Vzz_axis": "along c (along its bonds to Au and Cr)", "isotope": "197Au", "quadrupole_coupling_size_MHz": 82.7, "highest_NQR_line_MHz": 41.3}, "Au2": {"Vzz_1e21_V_per_m2": -3.05, "asymmetry": 0.88, "Vzz_axis": "at 20° to its shortest bond (to Pd)", "isotope": "197Au", "quadrupole_coupling_size_MHz": 40.3, "highest_NQR_line_MHz": 22.6}, "Au3": {"Vzz_1e21_V_per_m2": 1.04, "asymmetry": 0.32, "Vzz_axis": "along b", "isotope": "197Au", "quadrupole_coupling_size_MHz": 13.7, "highest_NQR_line_MHz": 6.99}}}, "ground_state": {"method": "r²SCAN", "program": "our DFT code", "energy_above_hull_meV_per_atom": 0, "magnetic_order": "antiferromagnetic"}, "notes_on_the_results": {"notes": ["At Au3, a coarser mesh of k-points changes the gradient by 18%.", "By Löwdin's projections in our DFT code, Au1's d orbitals hold 9.75 electrons, and dxy + dx²−y² − (dxz + dyz)/2 − dz² is +0.01, with z along the axis of Vzz; Au2's d orbitals hold 9.72 electrons, and dxy + dx²−y² − (dxz + dyz)/2 − dz² is 0.00, with z along the axis of Vzz; Au3's d orbitals hold 9.76 electrons, and dxy + dx²−y² − (dxz + dyz)/2 − dz² is 0.00, with z along the axis of Vzz. These counts move charge from anions to cations, so they compare only between sites with like neighbours, and to about 0.03 electron. A positive imbalance makes Vzz more positive, but uneven p orbitals, which aren't counted, often outweigh it.", "The gradient at Pd is what is left of large parts that cancel. In our repeats of gradients over 0.3 × 10²¹ V/m² that passed our other checks, our DFT code's and VASP's sizes differed by over a quarter at 3 of 36 sites of Pd.", "The gradient at Au1, Au2 and Au3 is less sure than the known error says. Those of linear gold(I) were 11 to 38% too small, and those of square-planar gold(III) up to 1.9 mm/s off, most of all where the measured one is near zero.", "At Cr and Pd, a coarser mesh of k-points may change the gradient by up to a quarter, or by 0.04 × 10²¹ V/m² where it is small.", "Where the asymmetry is near 1, Vzz's sign and axis say little."]}, "run_times": {"this_property": ["Our DFT code, r²SCAN single point with electric field gradients (18 atoms, 630 k-points, spin-polarised): 68 s on 16 vCPUs (Intel Xeon).", "Our DFT code, r²SCAN single point with electric field gradients on a coarser k-mesh as a check (18 atoms, 300 k-points, spin-polarised): 1.7 min on 16 vCPUs (Intel Xeon).", "Our DFT code, r²SCAN single point (18 atoms, 300 k-points, spin-polarised): 71 s on 16 vCPUs (AMD EPYC).", "Together these used 65 vCPU-minutes."]}}